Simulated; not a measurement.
{"material": "amorphous Si₅₉C₄₁ at 2.474 g/cm³", "nominal_atomic_percent": {"C": 41.0, "Si": 59.0}, "how_its_cells_were_made": "Learned potentials (NEPs) cooled 6 melts of about 100 atoms (starting temperature 3300 to 3500 K) at 29 to 480 K/ps, at the stated density. Of several coolings of each, the amorphous one of lowest energy was annealed by the learned potential PET-MAD. The amorphous ones were 5 from the NEP fitted to PBEsol. VASP, in r²SCAN+rVV10 without spin, then relaxed each glass's atoms at 0 K. Springs hindered gas molecules from forming while it was hot. The density is an input. So fast a quench leaves far more dangling bonds than a real film has, and the composition may really crystallise or unmix.", "remarks": ["Some of these results are doubtful; see the notes after them."], "cell": "Number 5 of 5. One cell's values scatter about the glass's.", "atoms_in_the_cell": {"C": 41, "Si": 59}, "structure": {"method": "A learned potential's quench, last relaxed in r²SCAN+rVV10 by our DFT code.", "cubic_cell_side_angstrom": 11.3, "positions_angstrom": {"C": [[5.58, 8.74, 5.68], [2.86, 5.71, 10.78], [8.44, 7.24, 4.22], [2.49, 8.74, 10.54], [10.92, 10.96, 8.63], [2.21, 4.67, 5.98], [10.52, 6.19, 6.33], [1.21, 10.02, 1.83], [1.06, 10.46, 8.23], [5.11, 5.31, 1.76], [10.96, 9.37, 6.23], [0.58, 7.76, 3.95], [3.12, 3.02, 8.88], [1.67, 7.09, 8.11], [4.29, 10.34, 0.8], [3.74, 10.2, 3.77], [2.39, 1.15, 2.23], [3.13, 7.72, 1.93], [5.5, 1.1, 2.7], [5.47, 7.44, 10.76], [2.35, 1.57, 6.29], [10.53, 1.11, 5.69], [0.65, 2.69, 3.88], [0.72, 4.16, 8.43], [4.15, 0.57, 8.58], [9.41, 6.66, 7.08], [1.96, 5.36, 2.7], [0.46, 7.19, 0.41], [5.67, 5.65, 4.97], [3.48, 7.27, 4.72], [9.37, 8.57, 1.83], [8.24, 10.07, 6.8], [7.15, 3.81, 3.01], [7.73, 6.18, 1.14], [7.33, 3.37, 11.07], [10.16, 5.51, 2.99], [4.48, 2.1, 0.14], [3.87, 3.31, 3.86], [2.99, 9.6, 6.72], [1.82, 0.53, 10.6], [5.95, 8.19, 2.72]], "Si": [[1.7, 7.08, 10.11], [10.12, 0.75, 0.98], [0.97, 1.23, 5.07], [9.45, 8.56, 7.01], [4.39, 9.08, 10.66], [10.08, 8.07, 0.08], [3.68, 6.76, 7.99], [10.07, 11.03, 6.81], [3.72, 9.05, 5.16], [0.72, 2.06, 2.07], [1.89, 10.22, 9.78], [2.41, 11.18, 0.93], [7.8, 1.62, 0.62], [6.98, 7.57, 9.45], [7.91, 5.84, 7.9], [3.32, 5.85, 1.4], [2.05, 10.93, 3.38], [8.54, 4.25, 9.78], [2.04, 3.21, 7.34], [5.35, 7.39, 4.39], [7.27, 1.89, 2.9], [11.21, 0.94, 10.09], [6.91, 4.51, 1.31], [3.31, 1.53, 10.01], [5.29, 10.39, 8.91], [2.08, 4.19, 9.93], [0.32, 5.55, 1.71], [7.69, 8.79, 3.37], [3.98, 2.13, 2.3], [6.9, 10.05, 5.31], [0.54, 3.66, 0.35], [3.82, 5.83, 5.89], [1.3, 8.9, 7.23], [8.56, 6.44, 10.78], [5.55, 3.35, 10.33], [8.94, 6.79, 2.43], [8.8, 4.31, 3.9], [0.0, 9.38, 4.42], [4.57, 5.85, 10.0], [5.4, 4.51, 3.51], [10.56, 10.01, 2.24], [4.69, 8.78, 7.36], [5.51, 0.58, 0.88], [10.46, 6.72, 4.5], [2.18, 7.08, 3.45], [10.12, 2.43, 4.53], [5.14, 0.19, 4.27], [6.03, 6.94, 1.29], [0.81, 5.58, 7.17], [7.59, 5.85, 5.35], [9.82, 9.49, 9.35], [10.74, 3.29, 9.59], [1.73, 8.45, 1.03], [2.67, 0.03, 7.37], [4.79, 2.37, 8.12], [7.58, 9.83, 8.62], [4.08, 2.07, 5.46], [2.07, 4.05, 4.09], [4.35, 9.16, 2.29]]}}, "density": {"method": "It's an input.", "g_per_cm3": 2.47}, "pressure": {"method": "The static pressure at that density, in r²SCAN+rVV10 by our DFT code.", "known_error": "It was within 1.5 GPa of VASP's in 19 films. It depends on the quench, and isn't a prediction of a deposited film's stress.", "gpa": -7.8}, "thermal_conductivity": {"method": "Calculated by the harmonic theory of Allen and Feldman, in r²SCAN+rVV10 without spin, by our plane-wave PAW DFT code. That relaxed the cell's atoms again at its volume, to 0.003 eV/Å, and found its force constants by perturbation theory, at 500 eV and the k-point (¼, ¼, ¼). They were interpolated to 4×4×4 wavevectors, with the long-ranged forces of the Born charges. A mode's diffusivity sums its couplings to the others by the heat flux, and we gave that sum's delta function a Gaussian's standard deviation of 1.5 meV, which is four spacings of the lower half of the modes. The modes have Bose–Einstein statistics, and the structure is frozen at every temperature. Anharmonicity, the long free paths of sound waves, any electrons' heat and a film's interfaces are left out.", "known_error": "It failed its check, and can read far too low. For 17 films of silicon nitride, silicon and carbon at room temperature, it gave a median 0.7 of the measured value, and 0.4 to 1.0 for eight in ten. It told them apart no better than one constant does. Hydrogenated silicon came out at a third of the measured value, and a bulk diamond-like carbon at under a tenth. Three carbon films read 0.8 to 1.5 at room temperature, and 0.4 to 0.9 at 100 K.", "cautions": ["Some of these results are doubtful; see the notes after them."], "at_300_k_w_per_m_k": 0.959, "along_x_y_and_z_at_300_k_w_per_m_k": [0.89, 0.956, 1.03], "by_temperature_w_per_m_k": {"100 K": 0.439, "150 K": 0.657, "200 K": 0.801, "250 K": 0.895, "300 K": 0.959, "400 K": 1.04, "500 K": 1.08, "600 K": 1.1}, "notes_on_the_results": {"cautions": ["In this cell, halving or doubling the Gaussian changes the value at 100 K by 20%."]}}, "dielectric_response": {"method": "Perturbation theory in r²SCAN+rVV10 by our DFT code, on a shifted 2×2×2 mesh, with the ions' part from the harmonic modes at Γ. One soft mode can dominate that part in a cell.", "known_error": "These weren't checked against measurements, and defect levels in a quenched cell's gap can inflate them. In 16 cells the electronic constant was a median 7% above that of a method in VASP, and the static one 11%.", "electronic_dielectric_constant": 10.8, "static_dielectric_constant": 15.3, "mean_born_charges_e": {"C": -2.85, "Si": 1.98}}, "notes_on_the_results": {"remarks": ["1 of the 6 melts ended with crystallites or stacked layers, and is left out.", "The cells that count have small voids, as 2% of their volume lies over 2.5 Å from any atom."]}, "run_times": ["r²SCAN+rVV10 relaxation, perturbation theory with a field and Allen–Feldman sums in our DFT code (100 atoms): 596 s on 16 vCPUs (AMD EPYC)."]}